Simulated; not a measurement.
{"formula": "RhSb2", "space_group": "Pnnm", "property": "orbital make-up of the electronic states", "method": {"name": "r²SCAN, with Löwdin's projections of the states", "program": "our DFT code", "known_error": "In our tests on 61 crystals, our DFT code and VASP agreed within 0.05 eV on a centre and 1 point on a share nine times in ten, but another choice of orbitals often changes a share by 10 to 60% of itself, and typically moves a centre by 0.1 eV, or by 0.3 for an early metal's d and 0.7 for a metal's p."}, "notes": ["Our DFT code projects the states on free atoms' orbitals, made orthogonal by Löwdin's method, and our own script averages over energy, so counts and shares are approximate.", "A shell's centre is the mean energy of the middle 80% of its filled states, over all its element's atoms, and its marks are the means around their 10% and 90% points. Its count includes its share of the bonds, so a formally empty shell has one too.", "Energies are from the Fermi level, and states are counted down to −12 eV, or −17 for Sb 5s and Sb 5p. A shell may have gaps between its marks, so its centre is a mean and needn't be a level. Weight in a distant band can pull a mark far out, and the centre too.", "Densities of states are of both spins, and are converged to about 5%, except beside narrow peaks and in dips. Those at the Fermi level are averaged over about 0.1 eV, so beside a steep edge they take in its tail.", "The rest of the states lies in shells that aren't named, such as most elements' outer s, or in no orbital, as between the atoms. Most metals' empty p shells aren't projected on, so their neighbours' counts and shares take in part of that weight.", "These states are calculated without spin–orbit coupling, which would split Sb 5p.", "The remaining notes are on the crystal's structure and ground state.", "A measured crystal that otherwise matches it is reported with a distortion to a lower symmetry, which the calculated one lacks."], "values": {"filled_shells": {"Rh 4d": {"electrons_per_atom": 8.4, "centre_eV": -2.83, "lower_mark_eV": -4.9, "upper_mark_eV": -1.2}, "Sb 5s": {"electrons_per_atom": 1.7, "centre_eV": -9.47, "lower_mark_eV": -11.4, "upper_mark_eV": -5.1}, "Sb 5p": {"electrons_per_atom": 3.2, "centre_eV": -3.24, "lower_mark_eV": -6.6, "upper_mark_eV": -0.8}}, "states_at_the_fermi_level_per_eV_per_atom": 0.23, "mean_states_per_eV_per_atom_in_ranges_from_the_fermi_level": {"−1.5 to 0 eV": 0.6, "−0.3 to 0 eV": 0.26, "0 to 0.3 eV": 0.21, "0 to 1.5 eV": 0.29}, "shares_at_the_fermi_level_percent": {"Sb 5p": 56, "Rh 4d": 35, "Sb 5s": 5, "the rest": 4}, "states_at_the_fermi_level_per_eV_per_atom_of_its_element": {"Rh 4d": 0.24, "Sb 5s": 0.018, "Sb 5p": 0.19}}, "structure": {"cell": {"a": 5.727, "b": 6.615, "c": 3.524}, "sites": [["Rh", "2a", 0, 0, 0], ["Sb", "4g", 0.1937, 0.3621, 0]], "relaxed_in": "r²SCAN", "starting_structure": "a calculated one from the Alexandria database"}, "ground_state": {"method": "r²SCAN", "program": "our DFT code", "energy_above_hull_meV_per_atom": 20, "magnetic_order": "none"}, "notes_on_the_results": {"notes": ["Within 1.5 eV of the Fermi level the density of states, per eV and atom and averaged over about 0.1 eV, is highest (0.84) at the lower end of that range. Within 1.5 eV of the Fermi level it is lowest (0.19) at +0.45 eV.", "The remaining notes are on the crystal's structure and ground state.", "The crystal lies 20 meV per atom above another structure of this formula, a measured one (COD 1540266) in space group P2_1/c."]}, "run_times": {"this_property": ["Our DFT code, r²SCAN single point with density of states (6 atoms, 360 k-points, 2,280-point k-mesh for the density of states): 17 s on 16 vCPUs (AMD EPYC)."]}}